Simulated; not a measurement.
{"formula": "BiSc4N2S", "space_group": "P-6m2", "property": "orbital make-up of the electronic states", "method": {"name": "r²SCAN, with Löwdin's projections of the states", "program": "our DFT code", "known_error": "In our tests on 61 crystals, our DFT code and VASP agreed within 0.05 eV on a centre and 1 point on a share nine times in ten, but another choice of orbitals often changes a share by 10 to 60% of itself, and typically moves a centre by 0.1 eV, or by 0.3 for an early metal's d and 0.7 for a metal's p."}, "notes": ["Our DFT code projects the states on free atoms' orbitals, made orthogonal by Löwdin's method, and our own script averages over energy, so counts and shares are approximate.", "A shell's centre is the mean energy of the middle 80% of its filled states, over all its element's atoms, and its marks are the means around their 10% and 90% points. Its count includes its share of the bonds, so a formally empty shell has one too.", "What a shell has below the lowest energy that is counted, as in the 2s bands of N, O and F, is left out, so its count can be short.", "Energies are from the Fermi level, and states are counted down to −12 eV, or −17 for Bi 6s. A shell may have gaps between its marks, so its centre is a mean and needn't be a level. Weight in a distant band can pull a mark far out, and the centre too.", "Densities of states are of both spins, and are converged to about 5%, except beside narrow peaks and in dips. Those at the Fermi level are averaged over about 0.1 eV, so beside a steep edge they take in its tail.", "The rest of the states lies in shells that aren't named, such as most elements' outer s, or in no orbital, as between the atoms. Most metals' empty p shells aren't projected on, so their neighbours' counts and shares take in part of that weight.", "The d shell of Sc is wide enough to take in part of the neighbours' states, so its weight in the filled states and at the Fermi level can be too high.", "These states are calculated without spin–orbit coupling, which would split Bi 6p."], "structure": {"cell": {"a": 3.375, "c": 12.992}, "sites": [["Bi", "1a", 0, 0, 0], ["Sc", "2g", 0, 0, 0.3661], ["Sc", "2h", "1/3", "2/3", 0.1875], ["N", "2i", "2/3", "1/3", 0.2739], ["S", "1d", "1/3", "2/3", 0.5]], "relaxed_in": "r²SCAN", "starting_structure": "a calculated one from the Open Quantum Materials Database"}, "values": {"filled_shells": {"Bi 6s": {"electrons_per_atom": 1.7, "centre_eV": -11.87, "lower_mark_eV": -13.6, "upper_mark_eV": -7.8}, "Bi 6p": {"electrons_per_atom": 3.5, "centre_eV": -3.62, "lower_mark_eV": -5.7, "upper_mark_eV": -1.3}, "Sc 3d": {"electrons_per_atom": 1.7, "centre_eV": -3.02, "lower_mark_eV": -5.6, "upper_mark_eV": -0.2}, "N 2p": {"electrons_per_atom": 4.2, "centre_eV": -4.34, "lower_mark_eV": -5.5, "upper_mark_eV": -3.6}, "S 3p": {"electrons_per_atom": 4.8, "centre_eV": -4.78, "lower_mark_eV": -6.4, "upper_mark_eV": -3.1}}, "states_at_the_fermi_level_per_eV_per_atom": 0.53, "mean_states_per_eV_per_atom_in_ranges_from_the_fermi_level": {"−1.5 to 0 eV": 0.24, "−0.3 to 0 eV": 0.43, "0 to 0.3 eV": 0.52, "0 to 1.5 eV": 0.51}, "shares_at_the_fermi_level_percent": {"Sc 3d": 79, "Bi 6p": 11, "N 2p": 2, "S 3p": 1, "Bi 6s": 1, "the rest": 5}, "states_at_the_fermi_level_per_eV_per_atom_of_its_element": {"Bi 6s": 0.027, "Bi 6p": 0.48, "Sc 3d": 0.84, "N 2p": 0.053, "S 3p": 0.056}}, "ground_state": {"method": "r²SCAN", "program": "our DFT code", "energy_above_hull_meV_per_atom": 134, "magnetic_order": "none"}, "notes_on_the_results": {"notes": ["Within 1.5 eV of the Fermi level the density of states, per eV and atom and averaged over about 0.1 eV, is highest (0.75) at +1.15 eV. Within 1.5 eV of the Fermi level it is lowest (0.062) at the lower end of that range."]}, "run_times": {"this_property": ["Our DFT code, r²SCAN single point with density of states (8 atoms, 432 k-points, 2,420-point k-mesh for the density of states): 56 s on 4 vCPUs (Intel Xeon)."]}}